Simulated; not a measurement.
{"formula": "NaTaTeO6", "space_group": "P-31c", "property": "effective masses", "method": {"name": "r²SCAN without spin–orbit coupling or phonons, as the bare bands' conductivity masses, averaged over each edge's carriers at 300 K", "program": "The DFT code and BoltzTraP2 26.3.1", "known_error": "We have no test on bands as narrow as its holes', whose masses depend strongly on the functional, and whose real carriers often hop as small polarons, while in our tests the electrons' masses of 12 semiconductors were 8% off HSE06's."}, "notes": ["A carrier's mass is the harmonic mean over directions.", "The distance to the next band is the least at one k-point, among the states within 0.1 eV of the edge.", "Coordinates of k are in the reciprocal axes of the conventional cell.", "The remaining notes are on the crystal's structure and ground state.", "In a wide-gap oxide of Ti, V, Nb, Ta, Mo or W, the gap in r²SCAN is typically 0 to 15% below the measured edge of absorption, by our tests."], "structure": {"cell": {"a": 5.265, "c": 10.133}, "sites": [["Na", "2b", 0, 0, 0], ["Ta", "2c", "1/3", "2/3", 0.25], ["Te", "2d", "2/3", "1/3", 0.25], ["O", "12i", 0.0093, 0.3847, 0.6442]], "relaxed_in": "r²SCAN", "starting_structure": "a calculated one from the Alexandria database"}, "values": {"electron_mass_mₑ": 0.81, "electron_masses_by_direction_mₑ": {"in the ab plane": 0.56, "along c": 7.2}, "electron_density_of_states_mass_mₑ": 1.2, "effective_density_of_conduction_states_at_300_K_per_cm3": 3.3e+19, "conduction_bottom_at": "Γ", "distance_to_the_next_conduction_band_eV": 0.0, "hole_mass_mₑ": 6.2, "hole_masses_by_direction_mₑ": {"in the ab plane": 4.9, "along c": 13}, "hole_density_of_states_mass_mₑ": 18, "effective_density_of_valence_states_at_300_K_per_cm3": 1.9e+21, "valence_top_at": "near k = (0.42, 0, 0)", "distance_to_the_next_valence_band_eV": 0.0}, "ground_state": {"method": "r²SCAN", "program": "dft", "energy_above_hull_meV_per_atom": 34, "magnetic_order": "none"}, "notes_on_the_results": {"notes": ["The remaining notes are on the crystal's structure and ground state.", "The crystal lies 34 meV per atom above another structure of this formula, one from our own calculations in space group P2_1."]}, "run_times": {"this_property": ["r²SCAN single point with band energies, 2 runs (18 atoms, 48 k-points): 10 s (bands at 1 k-point) and 19 s (bands at 35 k-points) on 4 vCPUs (Intel Xeon).", "r²SCAN single point with band energies, 4 runs (18 atoms, 48 k-points): from 13 s to 28 s (both of those: bands at 320 k-points) on 16 vCPUs, summing to 80 s.", "BoltzTraP2, band interpolation and Boltzmann transport (18 atoms, 9 bands, 422 irreducible k-points): 5 s on 4 vCPUs (AMD EPYC).", "Together these used 24 vCPU-minutes."]}}